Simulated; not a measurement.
{"formula": "Co3PdSb8", "space_group": "P2/m", "property": "Bader charges", "method": {"name": "r²SCAN, with Bader's analysis of the density", "program": "our DFT code", "known_error": "In our tests on over 100 crystals, our DFT code's and VASP's mean charges of an element differed by 0.01 e in the median, and by about 0.3 e at most, in perchlorates, where our DFT code's match a calculation with all the electrons."}, "notes": ["Sites are numbered by element in the order of the structure's list, and are given only where an element's atoms differ by 0.05 e or more.", "A Bader charge is not an oxidation state: in a salt it's usually smaller, and in an alloy it also counts how the atoms share the space.", "Our own script averages the atoms' charges, and gives any maximum of the density on a bond between two like atoms of a non-metal or metalloid to those atoms.", "Electrons between the atoms, as in an electride, count as an atom's unless the density has a maximum there.", "The values leave out spin–orbit coupling.", "The remaining notes are on the crystal's structure and ground state.", "r²SCAN puts the magnetic metals Cr, Fe and Co too low in energy beside many of their compounds, so one that has been made can seem unstable, most of all where that element is among its competing phases."], "structure": {"cell": {"a": 5.487, "b": 3.579, "c": 12.853, "beta": 90.1}, "sites": [["Co", "1a", 0, 0, 0], ["Co", "2n", 0.4989, 0.5, 0.7541], ["Pd", "1c", 0, 0, 0.5], ["Sb", "2m", 0.2084, 0, 0.6906], ["Sb", "2m", 0.2111, 0, 0.1748], ["Sb", "2n", 0.2912, 0.5, 0.9311], ["Sb", "2n", 0.3138, 0.5, 0.4224]], "relaxed_in": "r²SCAN", "starting_structure": "a calculated one, made by putting other elements into a structure from the Materials Project or the Crystallography Open Database and relaxing it with the learned potential PET-OMat"}, "values": {"mean_charges_e": {"Co": -0.24, "Pd": -0.53, "Sb": 0.16}, "charges_of_unlike_sites_e": {"Sb1": 0.16, "Sb2": 0.12, "Sb3": 0.11, "Sb4": 0.23}, "mean_basin_volumes_Å3": {"Co": 13.5, "Pd": 19.3, "Sb": 24.1}}, "ground_state": {"method": "r²SCAN", "program": "our DFT code", "energy_above_hull_meV_per_atom": 31, "magnetic_order": "none"}, "run_times": {"this_property": ["Our DFT code, r²SCAN single point with Bader charges (12 atoms, 336 k-points): 29 s on 16 vCPUs (AMD EPYC)."]}}